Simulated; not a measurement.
{"formula": "Ti3GeC2", "space_group": "P6_3/mmc", "property": "core-level shift in X-ray photoemission", "of": {"line": "C 1s", "reference": "graphite, in space group 194"}, "method": {"name": "r²SCAN without spin–orbit coupling, with a core electron lifted to the Fermi level on one atom in a supercell of 108 atoms, and the valence electrons relaxed (ΔSCF). Our own script subtracts the reference crystal's result", "program": "VASP 6.6.1", "known_error": "In our tests on 43 lines of metals it missed the measured shifts by 0.3 eV on average, and Pd's and Pt's in intermetallics were about 0.6 too high."}, "notes": ["A positive shift is a higher binding energy than the reference's. The initial-state part is from the level's depth in the ground state, and the screening part is positive where the hole is screened less well than in the reference. Satellites, vibrations and surfaces are left out.", "The level's depth is from the crystal's own cell, and the screening part from two runs of the supercell with the same settings, with the hole and without. There the hole's atom is a species of its own, and the others may have softer PAW files.", "The reference was calculated at its measured structure."], "structure": {"cell": {"a": 3.09, "c": 17.803}, "sites": [["Ti", "2a", 0, 0, 0], ["Ti", "4f", "1/3", "2/3", 0.1328], ["Ge", "2b", 0, 0, 0.25], ["C", "4f", "1/3", "2/3", 0.572]], "relaxed_in": "r²SCAN", "starting_structure": "a calculated one from the Materials Project"}, "values": {"binding_energy_from_the_fermi_level_eV": 281.89, "binding_energy_shift_eV": -2.51, "initial_state_part_eV": -1.26, "screening_part_eV": -1.25, "counted_from": "the Fermi level", "reference_counted_from": "the Fermi level"}, "ground_state": {"method": "r²SCAN", "program": "our DFT code", "energy_above_hull_meV_per_atom": 0, "magnetic_order": "none"}, "run_times": {"this_property": ["VASP, r²SCAN ground state with its core levels, 2 runs: 23 s (4 atoms, 7,290 k-points) and 3.6 min (12 atoms, 768 k-points) on 16 vCPUs (AMD EPYC).", "VASP, r²SCAN ΔSCF core-level binding energy from a ground state and a core-hole run, 2 runs: 6.3 min (96 atoms, 48 k-points) and 33 min (108 atoms, 32 k-points) on 16 vCPUs.", "Together these used 11 vCPU-hours.", "Its runs, timed or not, include those on its reference."]}}